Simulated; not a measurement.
{"formula": "Na3La2HoSe6", "space_group": "C2/m", "property": "band gap", "method": {"name": "HSE06, without phonons or spin–orbit coupling", "program": "our DFT code", "known_error": "In our tests on six semiconductors with 4f electrons in the core, HSE06's gap was narrower than the measured one, mostly an edge of absorption, by 0.35 eV on average and by up to 0.6."}, "notes": ["HSE06's band edges were sought on its k-mesh, at points where the ground state's bands lie at or near their edges, and where its own levels pointed to a narrower gap. So a place that symmetry doesn't fix is usually taken from those bands, and is only rough.", "Real 4f levels can lie within the gap, and absorb light below it.", "Coordinates of k are in the reciprocal axes of the conventional cell.", "The remaining notes are on the crystal's structure and ground state.", "Ho is calculated as trivalent, with its 4f electrons held in the core, so their moment and levels are left out. Its PAW file is pslibrary's, regenerated with an added f projector that was set by agreement with VASP."], "structure": {"cell": {"a": 7.381, "b": 12.791, "c": 7.282, "beta": 109.78}, "sites": [["Na", "2a", 0, 0, 0], ["Na", "4g", 0, 0.3327, 0], ["La", "4h", 0, 0.1665, 0.5], ["Ho", "2d", 0, 0.5, 0.5], ["Se", "4i", 0.2594, 0, 0.7372], ["Se", "8j", 0.2395, 0.34, 0.7391]], "relaxed_in": "r²SCAN+rVV10", "starting_structure": "a calculated one from the Alexandria database"}, "values": {"band_gap_eV": 2.79, "gap_type": "indirect", "valence_top_at": "near k = (0, 0.4, 0)", "conduction_bottom_at": "zone-boundary point k = (0, 1, 0)", "least_direct_gap_eV": 3.07, "least_direct_gap_at": "zone-boundary point k = (0.5, 0.5, −0.5)"}, "ground_state": {"method": "r²SCAN+rVV10", "program": "our DFT code", "energy_above_hull_meV_per_atom": 8, "band_gap_eV": 2.4, "magnetic_order_without_4f_moments": "none"}, "notes_on_the_results": {"notes": ["At their nearest, the two edges' k-points lie 0.29 Å⁻¹ apart."]}, "run_times": {"this_property": ["Our DFT code, HSE06 single point with band energies (12 atoms, 30 k-points, bands at 5 k-points): 2.5 min on 16 vCPUs (Intel Xeon)."]}}